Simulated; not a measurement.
{"series": "F going under NiSi(010)", "what_changes": "the coverage", "about": "These values are gathered from the members' own records, and the series may have further members that aren't given here. A pair of members is compared in the methods that have both. The methods disagree on it if two put it in opposite orders, each by more than any stated margin, and it's otherwise too close to tell if one is within that margin. Signs are counted likewise. A percentage is null where the mean size is within the margin. Agreement between methods doesn't show that they're right.", "quantities": [{"quantity": "the shallow state's energy over that on the face, in eV", "methods_and_checks": ["Plane-wave PAW DFT in VASP 6.6.1, with its usual datasets at 450 eV. rev-vdW-DF2 made the structures, from the proposals of the learned potential PET-MAD. RPBE, BEEF-vdW and r²SCAN+rVV10 are single points on those, with all lengths scaled to each one's own lattice. The face is an ideal one, in a small cell with no other defect, and energies are electronic unless they say otherwise. The shallow zone is the first 2 to 3 Å under the face, and the deep one the next as many. The values are for one atom going under, while any others stay on the face. Our check against measurements, mostly quoted ones, had only lone atoms in pure metals, with no halogen and only two on a lattice site. It added the interstitials' zero-point energies. For the deepest H's energy against the enthalpy of solution in the bulk, in 14 cases (H), rev-vdW-DF2 was off by a mean 0.11 eV (24% of their mean size), and by 21% in the changes between them, which met our mark. The first figure is 42% in RPBE, 52% in BEEF-vdW and 23% in r²SCAN+rVV10. For the face's state against the deepest, beside the enthalpy of segregation, in 15 cases (C, S, Si and H), rev-vdW-DF2 was off by a mean 0.29 eV (23% of their mean size), and by 56% in the changes between them, which missed our mark. The first figure is 25% in RPBE, 25% in BEEF-vdW and 30% in r²SCAN+rVV10. Those on a lattice site were off by 0.70 eV (50%) and 0.75 eV (79%), against measurements that we had marked beforehand as weak. For the barriers against measured ones, most of which are of diffusion in the bulk and were set beside the inner hop's, in 15 cases (C, H, N and O), rev-vdW-DF2 was off by a mean 0.24 eV (18% of their mean size), and by 34% in the changes between them, which missed our mark. The first figure is 17% in RPBE, 19% in BEEF-vdW and 19% in r²SCAN+rVV10."], "members": [{"member": "1.7 on each nm²", "note": "The shallow state isn't the lowest that was found. A structure with one of the film's atoms moved by over 1.5 Å lies 0.70 eV lower, in rev-vdW-DF2 on the structures' mesh, and such structures weren't sought for themselves. The top before the shallow state is mainly a motion of other atoms than the one that goes in, so its prefactors are rough. The top before the deep state may be too high, as another route couldn't be settled in DFT. Its proposed saddle didn't converge. The top before the deep state is mainly a motion of other atoms than the one that goes in, so its prefactors are rough.", "rev-vdW-DF2": 3.87, "RPBE": 4.05, "BEEF-vdW": 3.97, "r²SCAN+rVV10": 4.08}, {"member": "5.2 on each nm²", "note": "The shallow state has one of the film's atoms 1.5 Å off its site, so its energy includes that rearrangement. The shallow state isn't the lowest that was found. A structure with one of the film's atoms moved by over 1.5 Å lies 0.15 eV lower, in rev-vdW-DF2 on the structures' mesh, and such structures weren't sought for themselves. The top before the shallow state is mainly a motion of other atoms than the one that goes in, so its prefactors are rough. The top before the deep state has a whole plane of the film shifted sideways by 0.3 Å, so its energy may depend on the slab's size.", "rev-vdW-DF2": 3.76, "RPBE": 3.92, "BEEF-vdW": 3.81, "r²SCAN+rVV10": 4.0}, {"member": "10.4 on each nm²", "note": "The state on the face isn't the lowest that was found. A structure with one of the film's atoms moved by over 1.5 Å lies 0.71 eV lower, in rev-vdW-DF2 on the structures' mesh, and such structures weren't sought for themselves. The shallow state has a whole plane of the film shifted sideways by 0.4 Å, so its energy may depend on the slab's size. The shallow state isn't the lowest that was found. A structure with one of the film's atoms moved by over 1.5 Å lies 0.59 eV lower, in rev-vdW-DF2 on the structures' mesh, and such structures weren't sought for themselves. The deep state has a whole plane of the film shifted sideways by 0.3 Å, so its energy may depend on the slab's size. The deep state isn't the lowest that was found. A structure with one of the film's atoms moved by over 1.5 Å lies 0.57 eV lower, in rev-vdW-DF2 on the structures' mesh, and such structures weren't sought for themselves. The top before the deep state has a whole plane of the film shifted sideways by 0.5 Å, so its energy may depend on the slab's size. The top before the deep state has a minimum on its outer side that lies 0.18 eV under that side's state, so the barrier from there is that much higher.", "rev-vdW-DF2": 3.33, "RPBE": 3.47, "BEEF-vdW": 3.41, "r²SCAN+rVV10": 3.57}], "agreement": {"margin": 0.05, "all methods": {"on_each_member's_sign": {"agree": 3, "disagree": 0}, "on_each_pair's_order": {"agree": 3, "disagree": 0}}, "RPBE against rev-vdW-DF2": {"on_each_member's_sign": {"agree": 3, "disagree": 0}, "on_each_pair's_order": {"agree": 3, "disagree": 0}, "mean_difference": 0.16, "mean_absolute_difference_as_percent_of_the_mean_size": 4.4, "mean_absolute_difference_in_changes_between_members_as_percent_of_their_mean_size": 7.4}, "BEEF-vdW against rev-vdW-DF2": {"on_each_member's_sign": {"agree": 3, "disagree": 0}, "on_each_pair's_order": {"agree": 3, "disagree": 0}, "mean_difference": 0.0767, "mean_absolute_difference_as_percent_of_the_mean_size": 2.1, "mean_absolute_difference_in_changes_between_members_as_percent_of_their_mean_size": 9.3}, "r²SCAN+rVV10 against rev-vdW-DF2": {"on_each_member's_sign": {"agree": 3, "disagree": 0}, "on_each_pair's_order": {"agree": 3, "disagree": 0}, "mean_difference": 0.23, "mean_absolute_difference_as_percent_of_the_mean_size": 6.3, "mean_absolute_difference_in_changes_between_members_as_percent_of_their_mean_size": 5.6}}}, {"quantity": "the deep state's energy over that on the face, in eV", "methods_and_checks": ["Plane-wave PAW DFT in VASP 6.6.1, with its usual datasets at 450 eV. rev-vdW-DF2 made the structures, from the proposals of the learned potential PET-MAD. RPBE, BEEF-vdW and r²SCAN+rVV10 are single points on those, with all lengths scaled to each one's own lattice. The face is an ideal one, in a small cell with no other defect, and energies are electronic unless they say otherwise. The shallow zone is the first 2 to 3 Å under the face, and the deep one the next as many. The values are for one atom going under, while any others stay on the face. Our check against measurements, mostly quoted ones, had only lone atoms in pure metals, with no halogen and only two on a lattice site. It added the interstitials' zero-point energies. For the deepest H's energy against the enthalpy of solution in the bulk, in 14 cases (H), rev-vdW-DF2 was off by a mean 0.11 eV (24% of their mean size), and by 21% in the changes between them, which met our mark. The first figure is 42% in RPBE, 52% in BEEF-vdW and 23% in r²SCAN+rVV10. For the face's state against the deepest, beside the enthalpy of segregation, in 15 cases (C, S, Si and H), rev-vdW-DF2 was off by a mean 0.29 eV (23% of their mean size), and by 56% in the changes between them, which missed our mark. The first figure is 25% in RPBE, 25% in BEEF-vdW and 30% in r²SCAN+rVV10. Those on a lattice site were off by 0.70 eV (50%) and 0.75 eV (79%), against measurements that we had marked beforehand as weak. For the barriers against measured ones, most of which are of diffusion in the bulk and were set beside the inner hop's, in 15 cases (C, H, N and O), rev-vdW-DF2 was off by a mean 0.24 eV (18% of their mean size), and by 34% in the changes between them, which missed our mark. The first figure is 17% in RPBE, 19% in BEEF-vdW and 19% in r²SCAN+rVV10."], "members": [{"member": "1.7 on each nm²", "note": "The shallow state isn't the lowest that was found. A structure with one of the film's atoms moved by over 1.5 Å lies 0.70 eV lower, in rev-vdW-DF2 on the structures' mesh, and such structures weren't sought for themselves. The top before the shallow state is mainly a motion of other atoms than the one that goes in, so its prefactors are rough. The top before the deep state may be too high, as another route couldn't be settled in DFT. Its proposed saddle didn't converge. The top before the deep state is mainly a motion of other atoms than the one that goes in, so its prefactors are rough.", "rev-vdW-DF2": 4.37, "RPBE": 4.54, "BEEF-vdW": 4.46, "r²SCAN+rVV10": 4.65}, {"member": "5.2 on each nm²", "note": "The shallow state has one of the film's atoms 1.5 Å off its site, so its energy includes that rearrangement. The shallow state isn't the lowest that was found. A structure with one of the film's atoms moved by over 1.5 Å lies 0.15 eV lower, in rev-vdW-DF2 on the structures' mesh, and such structures weren't sought for themselves. The top before the shallow state is mainly a motion of other atoms than the one that goes in, so its prefactors are rough. The top before the deep state has a whole plane of the film shifted sideways by 0.3 Å, so its energy may depend on the slab's size.", "rev-vdW-DF2": 4.13, "RPBE": 4.29, "BEEF-vdW": 4.23, "r²SCAN+rVV10": 4.44}, {"member": "10.4 on each nm²", "note": "The state on the face isn't the lowest that was found. A structure with one of the film's atoms moved by over 1.5 Å lies 0.71 eV lower, in rev-vdW-DF2 on the structures' mesh, and such structures weren't sought for themselves. The shallow state has a whole plane of the film shifted sideways by 0.4 Å, so its energy may depend on the slab's size. The shallow state isn't the lowest that was found. A structure with one of the film's atoms moved by over 1.5 Å lies 0.59 eV lower, in rev-vdW-DF2 on the structures' mesh, and such structures weren't sought for themselves. The deep state has a whole plane of the film shifted sideways by 0.3 Å, so its energy may depend on the slab's size. The deep state isn't the lowest that was found. A structure with one of the film's atoms moved by over 1.5 Å lies 0.57 eV lower, in rev-vdW-DF2 on the structures' mesh, and such structures weren't sought for themselves. The top before the deep state has a whole plane of the film shifted sideways by 0.5 Å, so its energy may depend on the slab's size. The top before the deep state has a minimum on its outer side that lies 0.18 eV under that side's state, so the barrier from there is that much higher.", "rev-vdW-DF2": 3.58, "RPBE": 3.68, "BEEF-vdW": 3.69, "r²SCAN+rVV10": 3.92}], "agreement": {"margin": 0.05, "all methods": {"on_each_member's_sign": {"agree": 3, "disagree": 0}, "on_each_pair's_order": {"agree": 3, "disagree": 0}}, "RPBE against rev-vdW-DF2": {"on_each_member's_sign": {"agree": 3, "disagree": 0}, "on_each_pair's_order": {"agree": 3, "disagree": 0}, "mean_difference": 0.143, "mean_absolute_difference_as_percent_of_the_mean_size": 3.6, "mean_absolute_difference_in_changes_between_members_as_percent_of_their_mean_size": 8.9}, "BEEF-vdW against rev-vdW-DF2": {"on_each_member's_sign": {"agree": 3, "disagree": 0}, "on_each_pair's_order": {"agree": 3, "disagree": 0}, "mean_difference": 0.1, "mean_absolute_difference_as_percent_of_the_mean_size": 2.5, "mean_absolute_difference_in_changes_between_members_as_percent_of_their_mean_size": 2.5}, "r²SCAN+rVV10 against rev-vdW-DF2": {"on_each_member's_sign": {"agree": 3, "disagree": 0}, "on_each_pair's_order": {"agree": 3, "disagree": 0}, "mean_difference": 0.31, "mean_absolute_difference_as_percent_of_the_mean_size": 7.7, "mean_absolute_difference_in_changes_between_members_as_percent_of_their_mean_size": 7.6}}}, {"quantity": "the barrier from the face to the shallow state, in eV", "methods_and_checks": ["Plane-wave PAW DFT in VASP 6.6.1, with its usual datasets at 450 eV. rev-vdW-DF2 made the structures, from the proposals of the learned potential PET-MAD. RPBE, BEEF-vdW and r²SCAN+rVV10 are single points on those, with all lengths scaled to each one's own lattice. The face is an ideal one, in a small cell with no other defect, and energies are electronic unless they say otherwise. The shallow zone is the first 2 to 3 Å under the face, and the deep one the next as many. The values are for one atom going under, while any others stay on the face. Our check against measurements, mostly quoted ones, had only lone atoms in pure metals, with no halogen and only two on a lattice site. It added the interstitials' zero-point energies. For the deepest H's energy against the enthalpy of solution in the bulk, in 14 cases (H), rev-vdW-DF2 was off by a mean 0.11 eV (24% of their mean size), and by 21% in the changes between them, which met our mark. The first figure is 42% in RPBE, 52% in BEEF-vdW and 23% in r²SCAN+rVV10. For the face's state against the deepest, beside the enthalpy of segregation, in 15 cases (C, S, Si and H), rev-vdW-DF2 was off by a mean 0.29 eV (23% of their mean size), and by 56% in the changes between them, which missed our mark. The first figure is 25% in RPBE, 25% in BEEF-vdW and 30% in r²SCAN+rVV10. Those on a lattice site were off by 0.70 eV (50%) and 0.75 eV (79%), against measurements that we had marked beforehand as weak. For the barriers against measured ones, most of which are of diffusion in the bulk and were set beside the inner hop's, in 15 cases (C, H, N and O), rev-vdW-DF2 was off by a mean 0.24 eV (18% of their mean size), and by 34% in the changes between them, which missed our mark. The first figure is 17% in RPBE, 19% in BEEF-vdW and 19% in r²SCAN+rVV10."], "members": [{"member": "1.7 on each nm²", "note": "The shallow state isn't the lowest that was found. A structure with one of the film's atoms moved by over 1.5 Å lies 0.70 eV lower, in rev-vdW-DF2 on the structures' mesh, and such structures weren't sought for themselves. The top before the shallow state is mainly a motion of other atoms than the one that goes in, so its prefactors are rough. The top before the deep state may be too high, as another route couldn't be settled in DFT. Its proposed saddle didn't converge. The top before the deep state is mainly a motion of other atoms than the one that goes in, so its prefactors are rough.", "rev-vdW-DF2": 3.89, "RPBE": 4.05, "BEEF-vdW": 3.97, "r²SCAN+rVV10": 4.1}, {"member": "5.2 on each nm²", "note": "The shallow state has one of the film's atoms 1.5 Å off its site, so its energy includes that rearrangement. The shallow state isn't the lowest that was found. A structure with one of the film's atoms moved by over 1.5 Å lies 0.15 eV lower, in rev-vdW-DF2 on the structures' mesh, and such structures weren't sought for themselves. The top before the shallow state is mainly a motion of other atoms than the one that goes in, so its prefactors are rough. The top before the deep state has a whole plane of the film shifted sideways by 0.3 Å, so its energy may depend on the slab's size.", "rev-vdW-DF2": 3.85, "RPBE": 4.02, "BEEF-vdW": 3.92, "r²SCAN+rVV10": 4.13}, {"member": "10.4 on each nm²", "note": "The state on the face isn't the lowest that was found. A structure with one of the film's atoms moved by over 1.5 Å lies 0.71 eV lower, in rev-vdW-DF2 on the structures' mesh, and such structures weren't sought for themselves. The shallow state has a whole plane of the film shifted sideways by 0.4 Å, so its energy may depend on the slab's size. The shallow state isn't the lowest that was found. A structure with one of the film's atoms moved by over 1.5 Å lies 0.59 eV lower, in rev-vdW-DF2 on the structures' mesh, and such structures weren't sought for themselves. The deep state has a whole plane of the film shifted sideways by 0.3 Å, so its energy may depend on the slab's size. The deep state isn't the lowest that was found. A structure with one of the film's atoms moved by over 1.5 Å lies 0.57 eV lower, in rev-vdW-DF2 on the structures' mesh, and such structures weren't sought for themselves. The top before the deep state has a whole plane of the film shifted sideways by 0.5 Å, so its energy may depend on the slab's size. The top before the deep state has a minimum on its outer side that lies 0.18 eV under that side's state, so the barrier from there is that much higher.", "rev-vdW-DF2": 5.12, "RPBE": 5.26, "BEEF-vdW": 5.18, "r²SCAN+rVV10": 5.61}], "agreement": {"margin": 0.05, "all methods": {"on_each_member's_sign": {"agree": 3, "disagree": 0}, "on_each_pair's_order": {"agree": 2, "disagree": 0, "too_close_to_tell": 1}}, "RPBE against rev-vdW-DF2": {"on_each_member's_sign": {"agree": 3, "disagree": 0}, "on_each_pair's_order": {"agree": 2, "disagree": 0, "too_close_to_tell": 1}, "mean_difference": 0.157, "mean_absolute_difference_as_percent_of_the_mean_size": 3.7, "mean_absolute_difference_in_changes_between_members_as_percent_of_their_mean_size": 2.4}, "BEEF-vdW against rev-vdW-DF2": {"on_each_member's_sign": {"agree": 3, "disagree": 0}, "on_each_pair's_order": {"agree": 2, "disagree": 0, "too_close_to_tell": 1}, "mean_difference": 0.07, "mean_absolute_difference_as_percent_of_the_mean_size": 1.6, "mean_absolute_difference_in_changes_between_members_as_percent_of_their_mean_size": 1.6}, "r²SCAN+rVV10 against rev-vdW-DF2": {"on_each_member's_sign": {"agree": 3, "disagree": 0}, "on_each_pair's_order": {"agree": 2, "disagree": 0, "too_close_to_tell": 1}, "mean_difference": 0.327, "mean_absolute_difference_as_percent_of_the_mean_size": 7.6, "mean_absolute_difference_in_changes_between_members_as_percent_of_their_mean_size": 22.0}}}]}